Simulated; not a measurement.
{"formula": "RbCuRhCl6", "space_group": "C2", "property": "electric field gradients and quadrupole couplings", "method": {"name": "r²SCAN+U+rVV10 (U = 3 eV on Cu)", "program": "dft", "known_error": "In our tests on 74 crystals, none a known magnet or with a U, 83 quadrupole couplings lay typically 10% from the measured ones, but small ones can be far off, and in four salts with nearly degenerate d orbitals Fe's Mössbauer splittings were mostly 1.6 to 3 times too large."}, "notes": ["The gradients are for atoms at rest. Vzz is the tensor's principal value of largest size. A coupling is the size of eQVzz/h, for the isotope's tabulated quadrupole moment Q (Stone, IAEA, INDC(NDS)-0833, 2021). A site's number counts its element's sites in the structure's order.", "The gradients are those of the magnetic state, whose order, uneven filling of the orbitals or slight distortion can give a site a gradient or an asymmetry that the structure's symmetry forbids. Where it makes a site's atoms differ, the largest is given. An NQR line leaves out the hyperfine field of that order, which would split it.", "The remaining notes are on the crystal's structure and ground state.", "In our tests on five chlorides and bromides, the gap in r²SCAN with a U was up to 1.5 eV too narrow.", "r²SCAN+U+rVV10 can choose the wrong magnetic order, or give one to a crystal that really has none.", "Where Cu is beyond divalent, the gap and the moments can be false: r²SCAN with a U gave both to LaCuO₃, whose films are paramagnetic metals (Wang et al., arXiv:2504.07369, 2025).", "With a U, an order of the d orbitals can distort a crystal far more than it really does."], "caution": "Some of these results are doubtful; see the notes after them.", "values": {"sites": {"Rb": {"Vzz_1e21_V_per_m2": -4.37, "asymmetry": 0.04, "isotope": "87Rb", "quadrupole_coupling_size_MHz": 14.1, "highest_NQR_line_MHz": 7.05}, "Cu": {"Vzz_1e21_V_per_m2": -19.1, "asymmetry": 0.03, "Vzz_axis": "at 86° to its shortest bond (to Cl)", "isotope": "63Cu", "quadrupole_coupling_size_MHz": 101, "highest_NQR_line_MHz": 50.7}, "Rh": {"Vzz_1e21_V_per_m2": 1.98, "asymmetry": 0.92}, "Cl1": {"Vzz_1e21_V_per_m2": -16.0, "asymmetry": 0.66, "isotope": "35Cl", "quadrupole_coupling_size_MHz": 31.6, "highest_NQR_line_MHz": 16.9}, "Cl2": {"Vzz_1e21_V_per_m2": 19.7, "asymmetry": 0.3, "isotope": "35Cl", "quadrupole_coupling_size_MHz": 38.9, "highest_NQR_line_MHz": 19.8}, "Cl3": {"Vzz_1e21_V_per_m2": -17.3, "asymmetry": 0.78, "isotope": "35Cl", "quadrupole_coupling_size_MHz": 34.2, "highest_NQR_line_MHz": 18.7}}}, "structure": {"cell": {"a": 6.312, "b": 10.403, "c": 7.331, "beta": 91.95}, "sites": [["Rb", "2a", 0, 0, 0], ["Cu", "2b", 0, 0.6846, 0.5], ["Rh", "2b", 0, 0.3512, 0.5], ["Cl", "4c", 0.1324, 0.5201, 0.6859], ["Cl", "4c", 0.1582, 0.2018, 0.6983], ["Cl", "4c", 0.1893, 0.8411, 0.6646]], "relaxed_in": "r²SCAN+U+rVV10 (U = 3 eV on Cu)", "starting_structure": "a calculated one from the Alexandria database"}, "ground_state": {"method": "r²SCAN+U+rVV10", "program": "dft", "energy_above_hull_meV_per_atom": 53, "magnetic_order": "ferromagnetic", "kind_of_order_is_decided_in_this_method": false}, "notes_on_the_results": {"notes": ["By Löwdin's projections, Cu's d orbitals hold 9.40 electrons, and dxy + dx²−y² − (dxz + dyz)/2 − dz² is −0.56, with z along the axis of Vzz. These counts move charge from anions to cations, so they compare only between sites with like neighbours, and to about 0.03 electron. A positive imbalance makes Vzz more positive, but uneven p orbitals, which aren't counted, often outweigh it.", "Where the asymmetry is near 1, Vzz's sign and axis say little.", "The remaining notes are on the crystal's structure and ground state.", "The crystal's relaxation began in space group P312 with 9 atoms in the primitive cell, and didn't keep that symmetry.", "The magnetic order is undecided, since the lowest states are too close to rank with confidence.", "The electrons with a U may settle in several states, and this is the lowest that a search found in this cell."]}, "run_times": {"this_property": ["r²SCAN+U+rVV10 single point with electric field gradients (9 atoms, 192 k-points, spin-polarised): 45 s on 16 vCPUs (Intel Xeon).", "r²SCAN+U+rVV10 single point (9 atoms, 192 k-points, spin-polarised): 50 s on 16 vCPUs (Intel Xeon).", "Together these used 25 vCPU-minutes."]}}